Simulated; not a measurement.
{"material": "amorphous SiO₂/largely crystalline HfO₂ with an oxide layer of 75% Ga and 25% Ti", "family": "dipole layers between amorphous silica and largely crystalline hafnia", "design": {"dopant": "Ga", "codopant": "Ti", "share": 25}, "added_cations_1e14_per_cm2": {"Ga": 5.44, "Ti": 1.81}, "method": "Learned potentials made this structure. NEP89 quenched the two films, and PET-MAD relaxed them, and then, with every mass set to 25 u, melted the middle of the stack at 5000 K, held it at 3200 K for 4.5 ps, cooled it to 1400 K in 9 ps and then to 100 K, and relaxed it. r²SCAN at 500 eV (PAW, Γ point, dipole correction) then relaxed it for up to 12 steps, towards 0.12 eV/Å. Atoms tagged 0 stayed where the potentials put them, and those tagged 2 moved as one body. The undoped stacks' and crystalline oxides' values were calculated beforehand in the DFT code, with the same PAW files. A threshold shift is the vacuum step of a blank, which is the same stack with a layer of HfO₂, less this stack's.", "check_against_measurements": "This method missed its check: for six elements, differences between mean shifts were 0.32 V off, where 0.25 was allowed and predicting no change gives 0.44. That supports a large change's direction, and not its size. The other quantities are unchecked. No measured shift was compared for Ga. Measured with Ti alone, in other stacks: about +0.25 V for 1 nm of its oxide (Maeng et al., Applied Physics Letters 96, 082905, 2010).", "limits": "There is no silicon channel, gate metal or fixed charge, and the layer was put at the interface by hand. The potentials have no explicit long-range electrostatics. PET-MAD's energies favour large dipoles more than r²SCAN's do, so it probably exaggerates differences between layers. The slab's free faces can set its gap. The melt's height is fixed by an assumed volume for each oxide, which the added thickness mostly repeats.", "note": "This is one small glass. Its step scatters from glass to glass by 0.6 to 1.2 V, depending on the layer, so only the mean of many is a prediction. A state's shares are as the DFT code divides it among the atoms, and another division would give other shares.", "zero_of_the_shifts": "The blank only adds HfO₂ to HfO₂, which should shift nothing, yet its vacuum step lies 0.26 ± 0.05 V from that of the stack with no layer, for an unknown cause. So the zero of these shifts is unsure by about that much, and those from the blank were mostly more negative than the measured ones.", "threshold_shift_of_all_cells_V": {"mean": 0.077, "standard_error": 0.066, "cells": 128, "mean_from_the_stack_with_no_layer": 0.342}, "r2SCAN": {"vacuum_step_hafnia_less_silica_eV": -1.641, "slab_gap_eV": 3.263, "highest_filled_state_shares": {"O": 0.94, "Si": 0.01, "Hf": 0.0, "Ti": 0.0, "Ga": 0.05}, "lowest_empty_state_shares": {"O": 0.21, "Si": 0.0, "Hf": 0.02, "Ti": 0.75, "Ga": 0.02}, "threshold_shift_V": 0.14, "largest_force_left_eV_per_angstrom": 0.107, "dopants": {"Ga": {"effective_coordination_number": 3.83, "oxygen_bond_angstrom": 1.843, "share_of_its_oxygens_on_Si": 0.4, "share_of_its_oxygens_on_Hf": 0.35}, "Ti": {"effective_coordination_number": 3.84, "oxygen_bond_angstrom": 1.835, "share_of_its_oxygens_on_Si": 0.25, "share_of_its_oxygens_on_Hf": 0.38}}, "Si_O_Si_bridges": 43, "oxygens_on_one_Si": 10, "O_O_bonds": 0}, "structure_from_the_learned_potentials": {"cell_angstrom": [10.5, 10.5, 29.0], "elements": "O Si O O O O Si O O O Si O O O Si O O Si O Si O Si O O O Si O Si Si O Si Si O O O O Si O O O O O Si O O O O O Si Si Si Si O O O O O O O O Si O O Si Si Si O O Si O Si O O Hf O Hf Hf Hf Hf O Hf O Hf Hf O O Hf O Hf O Hf O Hf O O Hf O O O Hf O Hf O O O O O O O O O O Hf O O O O O O O O O O O Hf Hf Hf O Hf O O Hf O O O O Hf O Hf O Hf O O O Ti O O O Ga O O O Ga Ga O O Ga O O Ga Ti O O Ga O", "tags": "010100001001101001000101011101000010001111011110110101011011111010010011112211221221121212112222111112212221122121222111122212211112121112222121111111111111111111111", "positions_angstrom": [[2.121, 7.28, 5.379], [6.384, 9.46, 9.83], [10.264, 1.556, 8.114], [7.972, 2.99, 15.756], [2.691, 8.242, 7.868], [8.355, 8.876, 6.933], [4.831, 10.38, 6.262], [0.05, 10.174, 6.153], [0.644, 2.109, 16.364], [6.27, 8.581, 8.501], [0.687, 0.964, 6.89], [1.296, 7.287, 10.063], [1.491, 2.707, 10.065], [10.127, 7.461, 5.75], [1.241, 7.433, 11.689], [0.096, 8.623, 8.166], [5.405, 4.219, 6.528], [5.476, 4.735, 10.149], [1.073, 3.748, 7.718], [0.381, 2.865, 8.873], [3.674, 9.359, 5.684], [9.131, 3.27, 11.162], [3.021, 3.514, 5.856], [7.363, 8.735, 10.874], [0.8, 4.905, 5.395], [7.132, 4.298, 15.252], [4.015, 6.182, 16.09], [4.16, 4.898, 15.092], [0.868, 6.426, 5.962], [5.351, 1.272, 11.653], [1.425, 3.586, 6.143], [3.498, 0.993, 8.485], [4.831, 1.484, 5.788], [4.603, 10.494, 7.855], [6.769, 0.555, 9.627], [6.742, 6.724, 6.771], [9.913, 8.779, 6.703], [4.023, 2.496, 8.087], [3.302, 0.792, 10.056], [2.025, 4.259, 12.224], [4.258, 7.328, 19.698], [8.817, 4.754, 11.641], [6.857, 8.356, 7.015], [4.024, 4.811, 10.85], [0.436, 6.397, 12.588], [9.566, 3.464, 9.603], [6.416, 5.52, 11.196], [1.055, 6.288, 7.581], [3.264, 5.279, 12.176], [7.57, 5.464, 12.338], [1.317, 7.613, 8.471], [7.272, 8.409, 12.476], [0.813, 2.128, 5.74], [2.884, 6.965, 12.048], [2.126, 0.716, 7.633], [3.481, 9.926, 12.454], [4.155, 5.418, 13.517], [6.137, 9.443, 6.019], [5.981, 3.202, 9.93], [0.837, 8.915, 12.176], [4.234, 0.161, 11.219], [10.35, 2.694, 12.038], [2.887, 3.935, 15.182], [5.452, 5.758, 7.142], [6.515, 1.829, 10.632], [3.242, 7.932, 6.35], [4.287, 6.706, 6.535], [4.924, 9.382, 10.518], [4.372, 2.923, 6.544], [5.309, 5.519, 8.748], [1.426, 2.821, 11.709], [7.997, 6.968, 12.687], [2.842, 1.921, 17.718], [7.669, 5.813, 18.104], [2.559, 3.432, 21.6], [4.309, 4.846, 22.086], [4.344, 5.895, 18.201], [9.587, 3.067, 19.477], [4.309, 10.093, 22.1], [6.064, 5.958, 21.806], [6.045, 8.381, 19.502], [9.558, 3.428, 21.604], [0.809, 4.844, 22.086], [2.514, 8.529, 19.515], [2.555, 4.652, 18.02], [2.559, 0.706, 21.804], [9.503, 8.399, 19.473], [4.308, 8.719, 23.571], [0.971, 0.691, 17.962], [7.805, 3.471, 23.559], [4.407, 0.601, 18.421], [5.973, 4.571, 18.063], [9.56, 2.177, 23.188], [2.558, 8.68, 21.616], [4.306, 3.474, 23.557], [0.81, 10.092, 22.1], [7.834, 9.827, 19.976], [9.807, 4.284, 17.787], [10.152, 4.407, 14.652], [0.834, 5.781, 18.227], [9.718, 7.8, 14.71], [7.811, 4.844, 22.089], [0.809, 6.278, 23.617], [5.989, 9.789, 18.051], [4.31, 1.035, 23.616], [6.056, 3.434, 21.602], [6.057, 8.681, 21.616], [0.774, 4.56, 19.924], [7.916, 4.542, 19.806], [0.81, 1.034, 23.618], [0.812, 3.472, 23.557], [8.193, 9.526, 13.178], [2.56, 7.425, 23.195], [4.308, 2.054, 19.814], [7.815, 6.278, 23.62], [9.559, 0.701, 21.808], [6.061, 0.706, 21.806], [2.566, 7.208, 17.911], [8.94, 9.433, 17.68], [6.056, 7.05, 17.945], [0.97, 2.035, 19.508], [9.56, 5.956, 21.802], [9.557, 8.677, 21.615], [4.309, 6.279, 23.615], [6.081, 3.197, 19.497], [7.808, 10.091, 22.102], [6.06, 2.182, 23.187], [0.695, 9.834, 19.727], [2.632, 3.259, 19.479], [7.792, 2.035, 19.806], [0.408, 0.037, 14.217], [2.56, 2.182, 23.185], [2.745, 9.942, 18.063], [2.558, 5.958, 21.801], [6.07, 1.775, 17.967], [4.321, 9.829, 20.024], [7.699, 0.56, 18.367], [7.81, 1.033, 23.621], [9.561, 7.424, 23.195], [0.81, 8.719, 23.571], [6.061, 7.427, 23.197], [4.29, 4.6, 19.947], [7.805, 8.718, 23.573], [0.77, 7.27, 19.651], [2.096, 0.208, 13.689], [7.893, 2.237, 11.354], [7.833, 7.28, 19.683], [7.198, 4.636, 13.654], [9.76, 8.319, 16.446], [2.95, 0.883, 15.082], [2.165, 1.644, 12.506], [9.505, 1.446, 18.113], [9.943, 9.214, 13.421], [4.007, 8.223, 13.104], [7.683, 5.557, 16.122], [5.513, 4.072, 15.421], [2.414, 2.416, 15.911], [1.119, 6.415, 15.941], [0.948, 9.072, 16.644], [10.499, 6.095, 14.342], [2.243, 7.797, 16.121], [9.567, 6.95, 17.768], [5.773, 8.258, 13.064], [9.758, 3.349, 16.041], [2.881, 8.484, 14.531]]}, "structure_after_r2SCAN": {"cell_angstrom": [10.5, 10.5, 29.0], "elements": "O Si O O O O Si O O O Si O O O Si O O Si O Si O Si O O O Si O Si Si O Si Si O O O O Si O O O O O Si O O O O O Si Si Si Si O O O O O O O O Si O O Si Si Si O O Si O Si O O Hf O Hf Hf Hf Hf O Hf O Hf Hf O O Hf O Hf O Hf O Hf O O Hf O O O Hf O Hf O O O O O O O O O O Hf O O O O O O O O O O O Hf Hf Hf O Hf O O Hf O O O O Hf O Hf O Hf O O O Ti O O O Ga O O O Ga Ga O O Ga O O Ga Ti O O Ga O", "tags": "010100001001101001000101011101000010001111011110110101011011111010010011112211221221121212112222111112212221122121222111122212211112121112222121111111111111111111111", "positions_angstrom": [[2.121, 7.28, 5.379], [6.389, 9.456, 9.833], [10.264, 1.556, 8.114], [7.937, 3.086, 15.794], [2.691, 8.242, 7.868], [8.355, 8.876, 6.933], [4.831, 10.38, 6.262], [0.05, 10.174, 6.153], [0.614, 2.235, 16.262], [6.27, 8.581, 8.501], [0.687, 0.964, 6.89], [1.284, 7.283, 10.052], [1.492, 2.734, 10.065], [10.127, 7.461, 5.75], [1.229, 7.486, 11.664], [0.096, 8.623, 8.166], [5.405, 4.219, 6.528], [5.466, 4.74, 10.146], [1.073, 3.748, 7.718], [0.381, 2.865, 8.873], [3.674, 9.359, 5.684], [9.132, 3.307, 11.152], [3.021, 3.514, 5.856], [7.347, 8.679, 10.859], [0.8, 4.905, 5.395], [7.098, 4.373, 15.232], [4.004, 6.308, 16.01], [4.146, 5.008, 15.038], [0.868, 6.426, 5.962], [5.364, 1.296, 11.648], [1.425, 3.586, 6.143], [3.498, 0.993, 8.485], [4.831, 1.484, 5.788], [4.603, 10.494, 7.855], [6.792, 0.55, 9.647], [6.742, 6.724, 6.771], [9.913, 8.779, 6.703], [4.023, 2.496, 8.087], [3.301, 0.806, 10.055], [2.002, 4.338, 12.206], [4.231, 7.581, 19.599], [8.8, 4.797, 11.603], [6.857, 8.356, 7.015], [4.003, 4.832, 10.824], [0.41, 6.489, 12.585], [9.565, 3.472, 9.593], [6.389, 5.534, 11.199], [1.055, 6.288, 7.581], [3.253, 5.341, 12.14], [7.55, 5.474, 12.329], [1.317, 7.613, 8.471], [7.258, 8.425, 12.474], [0.813, 2.128, 5.74], [2.87, 7.025, 12.019], [2.126, 0.716, 7.633], [3.486, 9.986, 12.444], [4.175, 5.508, 13.459], [6.137, 9.443, 6.019], [5.979, 3.21, 9.93], [0.842, 8.988, 12.104], [4.247, 0.194, 11.209], [10.351, 2.751, 12.04], [2.851, 4.073, 15.107], [5.452, 5.758, 7.142], [6.531, 1.843, 10.629], [3.242, 7.932, 6.35], [4.287, 6.706, 6.535], [4.927, 9.404, 10.519], [4.372, 2.923, 6.544], [5.309, 5.519, 8.748], [1.424, 2.887, 11.702], [7.948, 6.974, 12.734], [2.806, 2.152, 17.637], [7.623, 6.05, 18.012], [2.527, 3.688, 21.501], [4.277, 5.102, 21.987], [4.318, 6.129, 18.116], [9.56, 3.296, 19.397], [4.277, 10.349, 22.0], [6.031, 6.214, 21.706], [6.019, 8.639, 19.397], [9.526, 3.684, 21.505], [0.777, 5.099, 21.987], [2.479, 8.756, 19.42], [2.52, 4.88, 17.938], [2.527, 0.962, 21.704], [9.467, 8.636, 19.383], [4.276, 8.975, 23.472], [0.942, 0.915, 17.91], [7.773, 3.726, 23.459], [4.374, 0.843, 18.322], [5.937, 4.808, 17.982], [9.528, 2.433, 23.089], [2.526, 8.936, 21.517], [4.273, 3.73, 23.458], [0.778, 10.347, 22.0], [7.798, 10.085, 19.872], [9.822, 4.466, 17.693], [10.101, 4.512, 14.586], [0.797, 5.994, 18.131], [9.703, 7.944, 14.656], [7.779, 5.1, 21.99], [0.776, 6.534, 23.518], [5.957, 10.033, 17.94], [4.278, 1.291, 23.517], [6.024, 3.689, 21.503], [6.024, 8.937, 21.517], [0.738, 4.799, 19.838], [7.897, 4.791, 19.701], [0.778, 1.29, 23.518], [0.78, 3.728, 23.457], [8.183, 9.583, 13.103], [2.527, 7.681, 23.096], [4.275, 2.295, 19.726], [7.782, 6.533, 23.52], [9.527, 0.956, 21.709], [6.029, 0.962, 21.706], [2.553, 7.424, 17.819], [8.886, 9.654, 17.585], [6.027, 7.295, 17.843], [0.945, 2.272, 19.431], [9.528, 6.212, 21.702], [9.525, 8.933, 21.515], [4.277, 6.535, 23.516], [6.043, 3.431, 19.405], [7.776, 10.347, 22.002], [6.027, 2.438, 23.087], [0.651, 10.07, 19.656], [2.603, 3.495, 19.391], [7.752, 2.281, 19.703], [0.405, 0.123, 14.145], [2.528, 2.438, 23.086], [2.699, 10.175, 17.996], [2.526, 6.214, 21.702], [6.023, 2.026, 17.879], [4.306, 10.082, 19.924], [7.661, 0.816, 18.249], [7.777, 1.288, 23.522], [9.529, 7.68, 23.096], [0.777, 8.975, 23.472], [6.029, 7.683, 23.098], [4.255, 4.85, 19.853], [7.772, 8.974, 23.473], [0.738, 7.508, 19.54], [2.107, 0.281, 13.669], [7.903, 2.264, 11.351], [7.796, 7.528, 19.595], [7.183, 4.603, 13.618], [9.687, 8.527, 16.366], [2.942, 0.971, 15.075], [2.186, 1.725, 12.501], [9.486, 1.665, 18.053], [9.943, 9.316, 13.33], [4.0, 8.282, 13.078], [7.645, 5.68, 16.039], [5.477, 4.163, 15.396], [2.383, 2.542, 15.808], [1.07, 6.54, 15.901], [0.896, 9.213, 16.601], [10.417, 6.209, 14.321], [2.162, 7.954, 16.048], [9.511, 7.158, 17.683], [5.763, 8.34, 13.083], [9.728, 3.479, 15.994], [2.83, 8.594, 14.46]]}, "run_times": ["melt and quench of 2 cells with the learned potential PET-MAD, 64 runs (165 atoms): 2,139 to 5,651 s each on 4 vCPUs (AMD EPYC, Intel Xeon).", "r²SCAN relaxation, 128 runs (165 atoms): 107 to 778 s each on 16 vCPUs (AMD EPYC, Intel Xeon).", "HSE06 single point, 4 runs (165 atoms): 545 to 797 s each on 16 vCPUs (AMD EPYC)."]}